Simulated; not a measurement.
{"title": "Electromigration barriers: the Mo adatom on Mo(111)", "crystal": {"formula": "Mo", "structure": "bcc", "space group": "Im-3m (229)", "r²SCAN conventional cell's edges in Å, and its angles": [3.151, 3.151, 3.151, 90.0, 90.0, 90.0]}, "face": "An ideal cut, bare and relaxed, with no search for a reconstruction.", "method": "Plane-wave PAW DFT, in a periodic slab of 99 atoms, 8.8 Å thick, with its lowest layers held, about 15 Å of vacuum and a dipole correction, at the perfect crystal's lattice at 0 K, with no spin–orbit coupling or zero-point energy. The learned potential PET-MAD proposed the starting structures, and gives none of the values. Structures and vibrations are r²SCAN's, without spin, with 0.25 eV of Gaussian smearing and k-points about 0.24 Å⁻¹ apart. Energies are single points on an interpolated mesh that is twice as fine, extrapolated from 0.15 eV of smearing to none, each with a search for lower electronic and magnetic states at 0.27 Å⁻¹. PBEsol and RPBE take those structures, scaled to their own volumes of the crystal. The smooth cutoff's middle is 450 eV in r²SCAN and 360 eV in the others.", "lab_check": "This method missed its lab check. The main method differed from 11 measured barriers of a metal's own adatom, on faces of Al, Cu, Ir, Rh and W, by 22% on average (9 too high), and gave no value for 1 more. Our limit for passing is 20%. Vacancies, formation energies and compounds' faces are unchecked.", "our_tests": "In r²SCAN, on pure metals, larger slabs moved 47 defects' easiest barriers on average by 5% of their mean size (0.29 eV at most, and 8 by over 10%), their formation energies by 10% (0.22 eV, and 22), and 39 activation energies by 4% (0.28 eV, and 7). Denser k-points moved barriers and activation energies by under 1% on average, and δD's prefactor by up to twofold. Compounds' faces weren't tested so. A search can miss a lower form or route. ", "about": "As this defect travels it carries 1 Mo atom with it. A migration barrier is the highest saddle of the lowest route found on which the defect advances without end, over the lowest form that has the same atoms, which needn't lie on that route. How much it carries depends on its number too, so the activation energy adds its formation energy, with atoms taken from or given to the bulk. δD is its number per area in equilibrium, with its vibrations' entropy, times its diffusion coefficient and an atom's volume, on a terrace with no steps or thermal expansion. Neither δD nor the activation energy is given where it forms for under 0.15 eV in this slab, since a face with so cheap a defect wouldn't stay as it was cut. Rates are from classical harmonic transition-state theory, with the forms in equilibrium with each other, and are poor for barriers under about 0.15 eV. All methods use r²SCAN's vibrations of all the free atoms, in which any mode under 0.8 THz counts as that, but for a saddle's unstable one. Diffusion is that of a walk on the listed hops. A hop with no prefactor of its own takes that of r²SCAN's limiting one, and a form with no vibrations of its own takes the entropy of r²SCAN's lowest. The walk's count of parallel paths can be threefold off. The temperatures stand for a working chip, an accelerated test and the hottest step in making its wiring, at zero pressure. The current's force isn't calculated here. Lengths are in Å, volumes in Å³, charges in e and moments in μB. Bader charges are rough, and are left out where the program found their basins unstable.", "search": {"about": "The potential tried the extra atom's hops, alone and in exchange with a neighbour. The defect could have at most two further misplaced atoms or empty sites, within about 5 Å, and no deeper than 1.6 Å. It sought no saddle over 7 eV. r²SCAN screened the likely hops by single points, and refined the lowest routes by climbing-image elastic bands.", "on the potential": {"forms": 1, "elastic bands": 5}, "in r²SCAN": {"single points": 3, "relaxations": 1, "elastic bands": 1}}, "formation energy of its lowest form, eV": {"r²SCAN": 0.1, "PBEsol": 0.14, "RPBE": 0.09, "spread": "0.05 eV, or 44% of their mean size"}, "supercell": [[13.3676, 0.0, 0.0], [6.6838, 11.5767, 0.0], [0.0, 0.0, 24.0]], "top layers of the clean face, in r²SCAN": {"Mo": {"mean Bader charge": -0.04}}, "forms, with energies over each method's lowest": [{"form": 1, "energy, eV": {"r²SCAN": 0.0, "PBEsol": 0.0, "RPBE": 0.0}, "in r²SCAN": {"parts": [{"part": "Mo adatom", "height over the top": 0.82, "straight beneath": "Mo, 2.4 down", "neighbours": {"Mo": "1 at 2.39, 3 at 2.67, 3 at 3.01"}, "Bader charge": -0.21}], "structure": {"elements, in order": "Mo100", "positions": [[2.2279, 1.2863, 6.5], [0.0, 0.0, 7.4096], [4.4559, 2.5726, 8.3191], [2.2279, 1.2863, 9.2287], [0.0, 0.0, 10.1382], [4.4559, 5.1452, 6.5], [2.2279, 3.8589, 7.4096], [6.6838, 6.4315, 8.3191], [4.4559, 5.1452, 9.2287], [2.2279, 3.8589, 10.1382], [6.6838, 9.0041, 6.5], [4.4559, 7.7178, 7.4096], [8.9117, 10.2904, 8.3191], [6.6838, 9.0041, 9.2287], [4.4559, 7.7178, 10.1382], [6.6838, 1.2863, 6.5], [4.4559, 0.0, 7.4096], [8.9117, 2.5726, 8.3191], [6.6838, 1.2863, 9.2287], [4.4559, 0.0, 10.1382], [8.9117, 5.1452, 6.5], [6.6838, 3.8589, 7.4096], [11.1397, 6.4315, 8.3191], [8.9117, 5.1452, 9.2287], [6.6838, 3.8589, 10.1382], [11.1397, 9.0041, 6.5], [8.9117, 7.7178, 7.4096], [13.3676, 10.2904, 8.3191], [11.1397, 9.0041, 9.2287], [8.9117, 7.7178, 10.1382], [11.1397, 1.2863, 6.5], [8.9117, 0.0, 7.4096], [13.3676, 2.5726, 8.3191], [11.1397, 1.2863, 9.2287], [8.9117, 0.0, 10.1382], [13.3676, 5.1452, 6.5], [11.1397, 3.8589, 7.4096], [15.5955, 6.4315, 8.3191], [13.3676, 5.1452, 9.2287], [11.1397, 3.8589, 10.1382], [15.5955, 9.0041, 6.5], [13.3676, 7.7178, 7.4096], [17.8235, 10.2904, 8.3191], [15.5955, 9.0041, 9.2287], [13.3676, 7.7178, 10.1382], [4.4558, 2.5726, 11.019], [2.2166, 1.2798, 11.9869], [0.003, 0.0017, 12.8957], [4.4559, 2.5725, 13.783], [2.201, 1.2709, 14.6511], [-0.0144, -0.0083, 15.3661], [6.6804, 6.4301, 11.0558], [4.4558, 5.1582, 11.9867], [2.2338, 3.8557, 12.9008], [6.6953, 6.4267, 13.9129], [4.4559, 5.1764, 14.6506], [2.2386, 3.853, 15.4049], [8.9113, 10.2938, 11.0559], [6.6868, 9.0022, 11.9991], [4.4558, 7.7144, 12.8956], [8.9217, 10.2831, 13.9132], [6.6759, 9.0085, 14.6187], [4.4558, 7.7342, 15.366], [8.9088, 2.5704, 11.0558], [6.6951, 1.2798, 11.9867], [4.456, 0.0068, 12.901], [8.9133, 2.585, 13.913], [6.7107, 1.2707, 14.6508], [4.456, 0.0122, 15.4051], [11.1397, 6.4315, 11.0645], [8.92, 5.15, 12.006], [6.678, 3.8555, 12.901], [11.1398, 6.4315, 13.9319], [8.9147, 5.1469, 14.6338], [6.6731, 3.8527, 15.405], [13.368, 10.2939, 11.0558], [11.1397, 8.9946, 12.0059], [8.9033, 7.7227, 12.8896], [13.3577, 10.2829, 13.9131], [11.1397, 9.0006, 14.6339], [8.8965, 7.7264, 15.3452], [13.3704, 2.5705, 11.0559], [11.1396, 1.2898, 11.9992], [8.9088, 0.0017, 12.8956], [13.3663, 2.5849, 13.9132], [11.1396, 1.2773, 14.6188], [8.926, -0.0083, 15.366], [15.5988, 6.4301, 11.0558], [13.3594, 5.15, 12.0059], [11.1398, 3.8492, 12.8896], [15.5843, 6.4266, 13.9129], [13.3648, 5.147, 14.6337], [11.1397, 3.8415, 15.3452], [17.8234, 10.2903, 11.0486], [15.5924, 9.0022, 11.9991], [13.376, 7.7227, 12.8897], [17.8235, 10.2904, 13.8957], [15.6034, 9.0086, 14.6187], [13.3828, 7.7263, 15.3453], [4.4561, 2.5727, 16.1682]]}}}], "hops, with energies likewise": [{"hop": 1, "from form": 1, "to form": 1, "moves": ["Mo goes 2.69 Å, from Mo's site to off the sites", "Mo goes 2.69 Å, from off the sites to Mo's site"], "saddle, eV": {"r²SCAN": 2.14, "PBEsol": 2.12, "RPBE": 1.96}, "r²SCAN Vineyard prefactor from form 1, THz": 52.0}], "directions": {"in any direction": {"the hops in one period of r²SCAN's route, each in some orientation and sense": [1], "limiting hop": {"r²SCAN": 1, "PBEsol": 1, "RPBE": 1}, "migration barrier, eV": {"r²SCAN": 2.14, "PBEsol": 2.12, "RPBE": 1.96, "spread": "0.18 eV, or 9% of their mean size"}, "rates": {"r²SCAN unstable mode, i THz": 2.2, "r²SCAN Vineyard prefactor from form 1, in the fixed cell, THz": 52.0, "log10 of the passages over one such saddle each way, per second, over the number of defects in the lowest form": {"100 °C": {"r²SCAN": -15.1, "PBEsol": -14.8, "RPBE": -12.8, "spread": 2.3}, "300 °C": {"r²SCAN": -5.1, "PBEsol": -4.9, "RPBE": -3.5, "spread": 1.6}, "400 °C": {"r²SCAN": -2.3, "PBEsol": -2.1, "RPBE": -1.0, "spread": 1.3}}}, "log10 of the defect's own diffusion coefficient at 300 °C, in cm²/s": {"r²SCAN": -19.6, "PBEsol": -19.4, "RPBE": -18.0}, "limiting saddle, in r²SCAN": {"moving atoms": [{"element": "Mo", "off the straight line": 0.13, "neighbours": {"Mo": "1 at 2.42, 1 at 2.48, 1 at 2.55, 1 at 2.72, 1 at 3.09"}, "Bader charge": -0.11}, {"element": "Mo", "off the straight line": 0.13, "neighbours": {"Mo": "1 at 2.42, 1 at 2.48, 1 at 2.55, 1 at 2.73, 1 at 3.09"}, "Bader charge": -0.11}], "structure": {"elements, in order": "Mo100", "positions": [[2.2279, 1.2863, 6.5], [0.0, 0.0, 7.4096], [4.4559, 2.5726, 8.3191], [2.2279, 1.2863, 9.2287], [0.0, 0.0, 10.1382], [4.4559, 5.1452, 6.5], [2.2279, 3.8589, 7.4096], [6.6838, 6.4315, 8.3191], [4.4559, 5.1452, 9.2287], [2.2279, 3.8589, 10.1382], [6.6838, 9.0041, 6.5], [4.4559, 7.7178, 7.4096], [8.9117, 10.2904, 8.3191], [6.6838, 9.0041, 9.2287], [4.4559, 7.7178, 10.1382], [6.6838, 1.2863, 6.5], [4.4559, 0.0, 7.4096], [8.9117, 2.5726, 8.3191], [6.6838, 1.2863, 9.2287], [4.4559, 0.0, 10.1382], [8.9117, 5.1452, 6.5], [6.6838, 3.8589, 7.4096], [11.1397, 6.4315, 8.3191], [8.9117, 5.1452, 9.2287], [6.6838, 3.8589, 10.1382], [11.1397, 9.0041, 6.5], [8.9117, 7.7178, 7.4096], [13.3676, 10.2904, 8.3191], [11.1397, 9.0041, 9.2287], [8.9117, 7.7178, 10.1382], [11.1397, 1.2863, 6.5], [8.9117, 0.0, 7.4096], [13.3676, 2.5726, 8.3191], [11.1397, 1.2863, 9.2287], [8.9117, 0.0, 10.1382], [13.3676, 5.1452, 6.5], [11.1397, 3.8589, 7.4096], [15.5955, 6.4315, 8.3191], [13.3676, 5.1452, 9.2287], [11.1397, 3.8589, 10.1382], [15.5955, 9.0041, 6.5], [13.3676, 7.7178, 7.4096], [17.8235, 10.2904, 8.3191], [15.5955, 9.0041, 9.2287], [13.3676, 7.7178, 10.1382], [4.4638, 2.5758, 11.0426], [2.2142, 1.272, 11.9846], [0.0085, -0.0049, 12.891], [4.4239, 2.5678, 13.7629], [2.2407, 1.2783, 14.6382], [-0.002, 0.0011, 15.3598], [6.685, 6.423, 11.0426], [4.4573, 5.1443, 11.9619], [2.201, 3.8657, 12.8811], [6.6721, 6.4616, 13.7628], [4.3714, 5.1938, 14.6166], [2.2192, 3.8374, 15.3638], [8.9102, 10.2913, 11.0557], [6.6893, 9.0231, 11.9846], [4.4366, 7.7375, 12.8811], [8.9112, 10.2907, 13.9227], [6.6971, 8.9971, 14.6382], [4.4702, 7.7357, 15.3638], [8.8969, 2.5811, 11.0925], [6.6864, 1.2865, 11.9798], [4.4679, -0.0245, 12.885], [8.8924, 2.5838, 13.9513], [6.7158, 1.1548, 14.6154], [4.455, -0.0013, 15.3538], [11.1344, 6.42, 11.0472], [8.9129, 5.1429, 11.9798], [6.7098, 3.8438, 13.076], [11.1913, 6.4384, 13.8782], [9.0415, 5.1833, 14.6155], [6.8046, 5.2215, 15.8422], [13.3749, 10.3007, 11.0472], [11.1443, 9.0014, 11.9968], [8.939, 7.7197, 12.8849], [13.3875, 10.2422, 13.8781], [11.1448, 9.0012, 14.64], [8.9126, 7.7193, 15.3538], [13.3645, 2.5666, 11.0483], [11.1315, 1.291, 12.0064], [8.9277, -0.0056, 12.9027], [13.3878, 2.5521, 13.9099], [11.1487, 1.281, 14.6224], [8.9736, -0.0309, 15.3799], [15.6036, 6.4268, 11.0427], [13.3673, 5.1387, 11.9934], [11.1525, 3.8479, 12.9027], [15.5822, 6.4391, 13.8712], [13.3726, 5.1412, 14.628], [11.1972, 3.8208, 15.3798], [17.8272, 10.296, 11.0483], [15.601, 9.0076, 11.9934], [13.3725, 7.715, 12.8856], [17.8513, 10.283, 13.9098], [15.6017, 9.0017, 14.628], [13.3803, 7.7105, 15.3502], [5.5639, 3.0721, 15.8427]]}}}}, "repeated in a thicker slab of 135 sites, with no vibrations": {"formation energy, eV": {"r²SCAN": 0.21, "PBEsol": 0.22, "RPBE": 0.18}, "migration barrier, eV": {"in any direction": {"r²SCAN": 2.06, "PBEsol": 2.04, "RPBE": 1.89}}, "notes": ["The search found other magnetic states, lower by up to 0.02 eV in r²SCAN. Their energies are used, but their structures weren't relaxed again. r²SCAN tends to overstate metals' magnetism."]}, "for reference, copper's adatom on (111), calculated alike": {"migration barrier, eV": {"r²SCAN": 0.05, "PBEsol": 0.05, "RPBE": 0.05}, "activation energy, with its formation, eV": {"r²SCAN": 0.94, "PBEsol": 0.99, "RPBE": 0.75}}, "run_times": ["r²SCAN relaxation of the crystal, and its stresses in each functional, in the DFT code (1 atoms): 15 s on 16 vCPUs (AMD EPYC).", "r²SCAN relaxation of the clean face in the DFT code, 2 runs (11 to 15 atoms): 16 to 24 s each on 16 vCPUs (AMD EPYC).", "r²SCAN relaxation, 2 runs (99 to 136 atoms): 24 to 388 s each on 16 vCPUs (AMD EPYC, Intel Xeon).", "r²SCAN single point, with a search for lower electronic states, in the DFT code (99 atoms): 2,609 s on 16 vCPUs (Intel Xeon Platinum 8375C).", "PBEsol single point, with a search for lower electronic states, in the DFT code, 6 runs (99 to 136 atoms): 18 to 40 s each on one H100.", "RPBE single point, with a search for lower electronic states, in the DFT code, 6 runs (99 to 136 atoms): 20 to 35 s each on one H100.", "r²SCAN vibrations in the DFT code (99 atoms): 396 s on 16 vCPUs (AMD EPYC).", "search for forms and paths on a learned potential, 2 runs (100 to 136 atoms): 160 to 318 s each on 16 vCPUs (AMD EPYC, Intel Xeon).", "r²SCAN single points on proposed structures in the DFT code, 2 runs (100 to 136 atoms): 13 to 15 s each on one H100.", "r²SCAN relaxation, 2 runs (100 to 135 atoms): 10 to 13 s each on one H100.", "r²SCAN climbing-image elastic band in the DFT code, 2 runs (100 to 136 atoms): 1,651 to 2,945 s each on 16 vCPUs (Intel Xeon).", "r²SCAN single point, with a search for lower electronic states, in the DFT code, 5 runs (100 to 136 atoms): 47 to 133 s each on one H100.", "r²SCAN vibrations, for some of the atoms, in the DFT code, 5 runs (100 atoms): 98 to 144 s each on one H100."]}